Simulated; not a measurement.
{"material": "GaN/Al₀.₄₃₇₅Ga₀.₅₆₂₅N on AlN(0001)", "family": "junctions of wurtzite nitrides and oxides", "design": {"substrate": "AlN", "face": "0001", "first": "GaN", "second": "Al0.4375Ga0.5625N"}, "junction": "GaN/Al₀.₄₃₇₅Ga₀.₅₆₂₅N on AlN(0001)", "substrate": "AlN", "face": "0001", "method": "VASP. Each layer is strained to the substrate's lattice and relaxed in r²SCAN+rVV10. Its band edges are HSE06's, plus the shift that spin–orbit coupling gives the valence edge in r²SCAN. A superlattice of the two, relaxed in r²SCAN, lines them up. An alloy's conduction edge is the centre of its lowest unfolded valley.", "check_against_measurements": {"summary": "Against ten measured wurtzite junctions, all with GaN or ZnO as one side, changes in the barrier for holes were worse than predicting none. That comes from ScAlN on GaN, which missed a second-hand value (Jin et al., 2020, as quoted by Lonergan et al., 2026) by 0.79 eV. Our DFT code gives the same barrier within 0.01, and the cause is unchecked. Scandium was left out of these rules after that was seen. The other nine missed by 0.07 on average, where their measured barriers average only 0.11 and none is over 0.25, so they miss the bar too. Of four barriers for electrons, two came out at about half the measured value, and one at over twice it. Larger barriers are unchecked, and the gaps weren't scored.", "properties": {"barrier for electrons": {"bar": "missed, with only four measured junctions against the six needed, which were 0.18 eV off on barriers that average 0.33", "least_change_taken_as_resolved": "0.35 eV"}, "barrier for holes": {"bar": "missed, with an error in a change of 0.25 eV, or 0.09 without one junction with scandium, where predicting no change has 0.17 and the bar is half of that", "least_change_taken_as_resolved": "0.35 eV"}}, "failed": {"barrier for holes, counting one junction with scandium, which was then left out of the family": "an error in a change of 0.25 eV, against a bar of 0.09 and 0.17 for predicting no change"}}, "limits": "The atoms are at rest and the interfaces abrupt. Each layer is taken as coherent and uniform, whether or not it could be grown so. This method's gaps are mostly too small, by up to about 0.3 eV in cubic III–V compounds, 0.5 in cubic II–VI ones and 0.9 in ZnO, so it can close a narrow gap that is really open. On this polar face the layers' polarisation gives them fields. The barriers are the steps at the interfaces, without those. An alloy's small cell can split its top valence bands without any strain, which lifts its valence edge. The small cell also mixes the valleys, so the conduction edge can lie 0.3 eV above the cell's lowest level, and is then uncertain by about 0.1. The line-up is the mean over two cuts of the alloy's cell, of which the first is shown.", "definition": "A barrier is the step in energy that a carrier meets in passing from the first layer into the second, as the mean of the superlattice's two interfaces. For electrons it is the second layer's conduction edge less the first's, and for holes the first layer's valence edge less the second's.", "barriers_eV": {"HSE06": {"electrons": 0.524, "holes": 0.416}, "HSE06 with spin–orbit coupling": {"electrons": 0.524, "holes": 0.416}}, "alignment_as_calculated": "of type I, with both carriers in the first layer", "fields_along_0001_in_the_superlattices_layers_MV_per_cm": [-2.0, 1.8], "first_layer": {"material": "GaN", "cell": "four atoms", "unstrained_a_by_Vegards_law_A": 3.182, "mean_strain_in_plane_percent": -2.51, "strain_along_growth_axis_percent": 1.23, "mean_tensile_stress_in_plane_GPa": -12.4, "mean_bond_lengths_A": {"Ga–N": 1.922}, "band_gap_eV": {"HSE06": 3.326, "HSE06 with spin–orbit coupling": 3.325}, "HSE06_valleys_above_conduction_edge_eV": {"Γ": [0.0], "U": [1.97, 1.97, 1.97], "K": [2.61], "M": [3.36, 3.36, 3.36]}, "r2SCAN_splitting_of_top_two_valence_bands_eV": 0.005, "structure_before_relaxing": {"cell_A": [[3.102, 0.0, 0.0], [-1.551, 2.686, 0.0], [0.0, 0.0, 5.261]], "symbols": ["Ga", "N", "Ga", "N"], "positions_A": [[-0.0, 1.791, 1.315], [-0.0, 1.791, 3.288], [1.551, 0.895, 3.946], [1.551, 0.895, 0.658]]}, "structure_after_relaxing": {"cell_A": [[3.102, 0.0, 0.0], [-1.551, 2.686, 0.0], [0.0, 0.0, 5.245]], "symbols": ["Ga", "N", "Ga", "N"], "positions_A": [[0.0, 1.791, 1.324], [-0.0, 1.791, 3.265], [1.551, 0.895, 3.947], [1.551, 0.895, 0.643]]}}, "second_layer": {"material": "Al0.4375Ga0.5625N", "cell": "one special quasirandom structure of 32 atoms", "unstrained_a_by_Vegards_law_A": 3.147, "mean_strain_in_plane_percent": -1.43, "strain_along_growth_axis_percent": 0.86, "mean_tensile_stress_in_plane_GPa": -6.8, "mean_bond_lengths_A": {"Al–N": 1.88, "Ga–N": 1.931}, "band_gap_eV": {"HSE06": 4.265, "HSE06 with spin–orbit coupling": 4.265}, "HSE06_valleys_above_conduction_edge_eV": {"Γ": [0.0], "U": [1.43, 1.43, 1.43], "K": [1.84], "M": [2.42, 2.45, 2.43]}, "r2SCAN_splitting_of_top_two_valence_bands_by_strain_and_the_cells_low_symmetry_eV": 0.019, "structure_before_relaxing": {"cell_A": [[6.204, 0.0, 0.0], [-3.102, 5.373, 0.0], [0.0, 0.0, 10.266]], "symbols": ["Al", "N", "Al", "N", "Ga", "N", "Ga", "N", "Al", "N", "Al", "N", "Ga", "N", "Ga", "N", "Ga", "N", "Ga", "N", "Al", "N", "Ga", "N", "Ga", "N", "Al", "N", "Ga", "N", "Al", "N"], "positions_A": [[-0.0, 1.791, 1.283], [-0.0, 1.791, 3.208], [1.551, 0.895, 3.85], [1.551, 0.895, 0.642], [-0.0, 1.791, 6.416], [-0.0, 1.791, 8.341], [1.551, 0.895, 8.983], [1.551, 0.895, 5.775], [-1.551, 4.477, 1.283], [-1.551, 4.477, 3.208], [-0.0, 3.582, 3.85], [-0.0, 3.582, 0.642], [-1.551, 4.477, 6.416], [-1.551, 4.477, 8.341], [-0.0, 3.582, 8.983], [-0.0, 3.582, 5.775], [3.102, 1.791, 1.283], [3.102, 1.791, 3.208], [4.653, 0.895, 3.85], [4.653, 0.895, 0.642], [3.102, 1.791, 6.416], [3.102, 1.791, 8.341], [4.653, 0.895, 8.983], [4.653, 0.895, 5.775], [1.551, 4.477, 1.283], [1.551, 4.477, 3.208], [3.102, 3.582, 3.85], [3.102, 3.582, 0.642], [1.551, 4.477, 6.416], [1.551, 4.477, 8.341], [3.102, 3.582, 8.983], [3.102, 3.582, 5.775]]}, "structure_after_relaxing": {"cell_A": [[6.204, 0.0, 0.0], [-3.102, 5.373, 0.0], [0.0, 0.0, 10.266]], "symbols": ["Al", "N", "Al", "N", "Ga", "N", "Ga", "N", "Al", "N", "Al", "N", "Ga", "N", "Ga", "N", "Ga", "N", "Ga", "N", "Al", "N", "Ga", "N", "Ga", "N", "Al", "N", "Ga", "N", "Al", "N"], "positions_A": [[0.005, 1.791, 1.303], [0.034, 1.807, 3.194], [1.549, 0.892, 3.833], [1.519, 0.875, 0.686], [0.009, 1.795, 6.4], [0.004, 1.795, 8.335], [1.555, 0.895, 8.999], [1.586, 0.912, 5.727], [-1.558, 4.476, 1.301], [-1.557, 4.477, 3.206], [-0.006, 3.58, 3.819], [-0.035, 3.564, 0.699], [-1.551, 4.477, 6.401], [-1.583, 4.459, 8.347], [-0.006, 3.583, 9.014], [-0.003, 3.583, 5.703], [3.1, 1.8, 1.299], [3.069, 1.814, 3.239], [4.655, 0.899, 3.855], [4.686, 0.917, 0.667], [3.093, 1.796, 6.402], [3.094, 1.831, 8.302], [4.646, 0.901, 8.983], [4.619, 0.913, 5.798], [1.562, 4.473, 1.297], [1.558, 4.439, 3.243], [3.109, 3.583, 3.849], [3.141, 3.601, 0.603], [1.551, 4.466, 6.41], [1.579, 4.454, 8.363], [3.105, 3.577, 8.979], [3.104, 3.543, 5.734]]}}, "superlattice_before_relaxing": {"cell_A": [[6.204, 0.0, 0.0], [-3.102, 5.373, 0.0], [0.0, 0.0, 31.133]], "symbols": ["Ga", "N", "Ga", "N", "Ga", "N", "Ga", "N", "Ga", "N", "Ga", "N", "Ga", "N", "Ga", "N", "Ga", "N", "Ga", "N", "Ga", "N", "Ga", "N", "Ga", "N", "Ga", "N", "Ga", "N", "Ga", "N", "Ga", "N", "Ga", "N", "Ga", "N", "Ga", "N", "Ga", "N", "Ga", "N", "Ga", "N", "Ga", "N", "Al", "N", "Al", "N", "Ga", "N", "Ga", "N", "Al", "N", "Al", "N", "Ga", "N", "Ga", "N", "Ga", "N", "Ga", "N", "Al", "N", "Ga", "N", "Ga", "N", "Al", "N", "Ga", "N", "Al", "N", "Al", "N", "Al", "N", "Al", "N", "Al", "N", "Ga", "N", "Ga", "N", "Ga", "N", "Al", "N"], "positions_A": [[0.0, 1.791, 1.324], [-0.0, 1.791, 3.265], [1.551, 0.895, 3.947], [1.551, 0.895, 0.643], [0.0, 1.791, 6.569], [-0.0, 1.791, 8.51], [1.551, 0.895, 9.191], [1.551, 0.895, 5.887], [0.0, 1.791, 11.814], [-0.0, 1.791, 13.754], [1.551, 0.895, 14.436], [1.551, 0.895, 11.132], [-1.551, 4.477, 1.324], [-1.551, 4.477, 3.265], [-0.0, 3.582, 3.947], [-0.0, 3.582, 0.643], [-1.551, 4.477, 6.569], [-1.551, 4.477, 8.51], [-0.0, 3.582, 9.191], [-0.0, 3.582, 5.887], [-1.551, 4.477, 11.814], [-1.551, 4.477, 13.754], [-0.0, 3.582, 14.436], [-0.0, 3.582, 11.132], [3.102, 1.791, 1.324], [3.102, 1.791, 3.265], [4.653, 0.895, 3.947], [4.653, 0.895, 0.643], [3.102, 1.791, 6.569], [3.102, 1.791, 8.51], [4.653, 0.895, 9.191], [4.653, 0.895, 5.887], [3.102, 1.791, 11.814], [3.102, 1.791, 13.754], [4.653, 0.895, 14.436], [4.653, 0.895, 11.132], [1.551, 4.477, 1.324], [1.551, 4.477, 3.265], [3.102, 3.582, 3.947], [3.102, 3.582, 0.643], [1.551, 4.477, 6.569], [1.551, 4.477, 8.51], [3.102, 3.582, 9.191], [3.102, 3.582, 5.887], [1.551, 4.477, 11.814], [1.551, 4.477, 13.754], [3.102, 3.582, 14.436], [3.102, 3.582, 11.132], [0.005, 1.791, 17.037], [0.034, 1.807, 18.928], [1.549, 0.892, 19.568], [1.519, 0.875, 16.42], [0.009, 1.795, 22.135], [0.004, 1.795, 24.069], [1.555, 0.895, 24.733], [1.586, 0.912, 21.462], [-1.558, 4.476, 17.035], [-1.557, 4.477, 18.94], [-0.006, 3.58, 19.553], [-0.035, 3.564, 16.433], [-1.551, 4.477, 22.135], [-1.583, 4.459, 24.081], [-0.006, 3.583, 24.749], [-0.003, 3.583, 21.437], [3.1, 1.8, 17.033], [3.069, 1.814, 18.973], [4.655, 0.899, 19.59], [4.686, 0.917, 16.401], [3.093, 1.796, 22.136], [3.094, 1.831, 24.037], [4.646, 0.901, 24.717], [4.619, 0.913, 21.533], [1.562, 4.473, 17.031], [1.558, 4.439, 18.978], [3.109, 3.583, 19.583], [3.141, 3.601, 16.337], [1.551, 4.466, 22.145], [1.579, 4.454, 24.097], [3.105, 3.577, 24.714], [3.104, 3.543, 21.468], [0.005, 1.791, 27.304], [0.034, 1.807, 29.194], [1.549, 0.892, 29.834], [1.519, 0.875, 26.686], [-1.558, 4.476, 27.301], [-1.557, 4.477, 29.206], [-0.006, 3.58, 29.819], [-0.035, 3.564, 26.699], [3.1, 1.8, 27.299], [3.069, 1.814, 29.239], [4.655, 0.899, 29.856], [4.686, 0.917, 26.667], [1.562, 4.473, 27.297], [1.558, 4.439, 29.244], [3.109, 3.583, 29.849], [3.141, 3.601, 26.603]]}, "superlattice_after_relaxing": {"cell_A": [[6.204, 0.0, 0.0], [-3.102, 5.373, 0.0], [0.0, 0.0, 31.133]], "symbols": ["Ga", "N", "Ga", "N", "Ga", "N", "Ga", "N", "Ga", "N", "Ga", "N", "Ga", "N", "Ga", "N", "Ga", "N", "Ga", "N", "Ga", "N", "Ga", "N", "Ga", "N", "Ga", "N", "Ga", "N", "Ga", "N", "Ga", "N", "Ga", "N", "Ga", "N", "Ga", "N", "Ga", "N", "Ga", "N", "Ga", "N", "Ga", "N", "Al", "N", "Al", "N", "Ga", "N", "Ga", "N", "Al", "N", "Al", "N", "Ga", "N", "Ga", "N", "Ga", "N", "Ga", "N", "Al", "N", "Ga", "N", "Ga", "N", "Al", "N", "Ga", "N", "Al", "N", "Al", "N", "Al", "N", "Al", "N", "Al", "N", "Ga", "N", "Ga", "N", "Ga", "N", "Al", "N"], "positions_A": [[0.009, 1.796, 1.31], [0.004, 1.793, 3.256], [1.551, 0.894, 3.936], [1.549, 0.894, 0.598], [-0.001, 1.79, 6.559], [-0.001, 1.79, 8.507], [1.551, 0.895, 9.186], [1.551, 0.894, 5.883], [0.0, 1.791, 11.812], [0.001, 1.791, 13.758], [1.546, 0.891, 14.446], [1.551, 0.895, 11.133], [-1.549, 4.478, 1.301], [-1.55, 4.478, 3.25], [-0.001, 3.582, 3.936], [-0.002, 3.581, 0.597], [-1.552, 4.477, 6.562], [-1.552, 4.476, 8.509], [0.0, 3.581, 9.186], [-0.001, 3.582, 5.883], [-1.55, 4.477, 11.81], [-1.549, 4.477, 13.754], [-0.005, 3.579, 14.448], [0.0, 3.581, 11.133], [3.093, 1.794, 1.306], [3.098, 1.792, 3.253], [4.653, 0.895, 3.926], [4.655, 0.897, 0.668], [3.103, 1.79, 6.559], [3.102, 1.79, 8.507], [4.652, 0.894, 9.189], [4.653, 0.895, 5.876], [3.1, 1.789, 11.818], [3.099, 1.788, 13.768], [4.655, 0.896, 14.442], [4.652, 0.894, 11.138], [1.549, 4.468, 1.306], [1.55, 4.473, 3.253], [3.103, 3.582, 3.933], [3.105, 3.584, 0.609], [1.551, 4.478, 6.559], [1.551, 4.477, 8.507], [3.101, 3.581, 9.189], [3.102, 3.582, 5.881], [1.549, 4.476, 11.818], [1.547, 4.475, 13.768], [3.105, 3.584, 14.438], [3.1, 3.58, 11.138], [0.005, 1.792, 17.031], [0.035, 1.809, 18.924], [1.55, 0.893, 19.572], [1.516, 0.873, 16.403], [0.01, 1.795, 22.142], [0.004, 1.795, 24.075], [1.555, 0.896, 24.745], [1.586, 0.913, 21.463], [-1.55, 4.479, 17.038], [-1.553, 4.479, 18.94], [-0.006, 3.58, 19.561], [-0.036, 3.563, 16.407], [-1.552, 4.478, 22.14], [-1.583, 4.46, 24.086], [-0.006, 3.584, 24.755], [-0.002, 3.583, 21.442], [3.099, 1.792, 17.033], [3.069, 1.812, 18.972], [4.657, 0.901, 19.595], [4.689, 0.915, 16.39], [3.093, 1.797, 22.141], [3.094, 1.832, 24.041], [4.645, 0.902, 24.729], [4.62, 0.914, 21.535], [1.552, 4.475, 17.036], [1.555, 4.44, 18.98], [3.11, 3.583, 19.582], [3.139, 3.604, 16.381], [1.553, 4.467, 22.152], [1.581, 4.455, 24.103], [3.105, 3.577, 24.723], [3.105, 3.544, 21.467], [0.005, 1.794, 27.315], [0.036, 1.811, 29.201], [1.546, 0.891, 29.844], [1.52, 0.876, 26.697], [-1.556, 4.475, 27.313], [-1.554, 4.476, 29.216], [-0.005, 3.58, 29.842], [-0.035, 3.564, 26.703], [3.101, 1.801, 27.317], [3.07, 1.815, 29.257], [4.661, 0.899, 29.868], [4.686, 0.918, 26.677], [1.561, 4.472, 27.31], [1.556, 4.438, 29.253], [3.11, 3.587, 29.862], [3.142, 3.601, 26.612]]}, "run_times": ["r²SCAN+rVV10 relaxation of a strained layer in VASP, 2 runs (4 to 32 atoms): 96 to 1,383 s each on 16 vCPUs (AMD EPYC, Intel Xeon).", "r²SCAN and HSE06 levels of a strained layer in VASP, 2 runs (4 to 32 atoms): 417 to 2,197 s each on 16 vCPUs (AMD EPYC).", "r²SCAN levels of a strained layer, without and with spin–orbit coupling, in VASP, 2 runs (4 to 32 atoms): 74 to 943 s each on 16 vCPUs (AMD EPYC, Intel Xeon).", "r²SCAN relaxation of the superlattice in VASP, 2 runs (96 atoms): 1,477 to 1,926 s each on 60 vCPUs (Intel Xeon)."]}